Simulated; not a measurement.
{"material": "amorphous SiO₂/largely crystalline HfO₂ with an oxide layer of 75% B and 25% In", "family": "dipole layers between amorphous silica and largely crystalline hafnia", "design": {"dopant": "B", "codopant": "In", "share": 25}, "added_cations_1e14_per_cm2": {"B": 5.44, "In": 1.81}, "method": "Learned potentials made this structure. NEP89 quenched the two films, and PET-MAD relaxed them, and then, with every mass set to 25 u, melted the middle of the stack at 5000 K, held it at 3200 K for 4.5 ps, cooled it to 1400 K in 9 ps and then to 100 K, and relaxed it. r²SCAN at 500 eV (PAW, Γ point, dipole correction) then relaxed it for up to 12 steps, towards 0.12 eV/Å. Atoms tagged 0 stayed where the potentials put them, and those tagged 2 moved as one body. The undoped stacks' and crystalline oxides' values were calculated beforehand in the DFT code, with the same PAW files. A threshold shift is the vacuum step of a blank, which is the same stack with a layer of HfO₂, less this stack's.", "check_against_measurements": "This method missed its check: for six elements, differences between mean shifts were 0.32 V off, where 0.25 was allowed and predicting no change gives 0.44. That supports a large change's direction, and not its size. The other quantities are unchecked. No measured shift was compared for B. No measured shift was compared for In.", "limits": "There is no silicon channel, gate metal or fixed charge, and the layer was put at the interface by hand. The potentials have no explicit long-range electrostatics. PET-MAD's energies favour large dipoles more than r²SCAN's do, so it probably exaggerates differences between layers. The slab's free faces can set its gap. The melt's height is fixed by an assumed volume for each oxide, which the added thickness mostly repeats.", "note": "This is one small glass. Its step scatters from glass to glass by 0.6 to 1.2 V, depending on the layer, so only the mean of many is a prediction. A state's shares are as the DFT code divides it among the atoms, and another division would give other shares.", "zero_of_the_shifts": "The blank only adds HfO₂ to HfO₂, which should shift nothing, yet its vacuum step lies 0.26 ± 0.05 V from that of the stack with no layer, for an unknown cause. So the zero of these shifts is unsure by about that much, and those from the blank were mostly more negative than the measured ones. This layer's mean shift is negative from the blank and positive from the stack with no layer, so the calculation doesn't show which way it moves a threshold.", "threshold_shift_of_all_cells_V": {"mean": -0.153, "standard_error": 0.076, "cells": 126, "mean_from_the_stack_with_no_layer": 0.111}, "r2SCAN": {"vacuum_step_hafnia_less_silica_eV": -2.682, "slab_gap_eV": 3.072, "highest_filled_state_shares": {"O": 0.94, "Si": 0.0, "Hf": 0.02, "B": 0.02, "In": 0.02}, "lowest_empty_state_shares": {"O": 0.41, "Si": 0.0, "Hf": 0.56, "B": 0.0, "In": 0.02}, "threshold_shift_V": 1.344, "largest_force_left_eV_per_angstrom": 0.148, "dopants": {"B": {"effective_coordination_number": 3.1, "oxygen_bond_angstrom": 1.389, "share_of_its_oxygens_on_Si": 0.53, "share_of_its_oxygens_on_Hf": 0.18}, "In": {"effective_coordination_number": 4.3, "oxygen_bond_angstrom": 2.087, "share_of_its_oxygens_on_Si": 0.25, "share_of_its_oxygens_on_Hf": 0.25}}, "Si_O_Si_bridges": 41, "oxygens_on_one_Si": 14, "O_O_bonds": 0}, "structure_from_the_learned_potentials": {"cell_angstrom": [10.5, 10.5, 29.0], "elements": "O Si O O O O Si O O O Si O O O Si O O Si O Si O Si O O O Si O Si Si O Si Si O O O O Si O O O O O Si O O O O O Si Si Si Si O O O O O O O O Si O O Si Si Si O O Si O Si O Hf O O O Hf Hf Hf O O O Hf Hf O O O Hf Hf O O Hf O O O O Hf O O Hf Hf Hf O O O O O O Hf O Hf O O O O O Hf O Hf Hf O Hf O Hf O O O O O O Hf O Hf O O O O O Hf Hf O O O O B B B O O O O O O In O B B In O O B O O O", "tags": "10101111011001011011101010001011110111000010000100101010010000010110110022222221112212211212111112211222112221112121212121212121221122121211121111111111111111111111", "positions_angstrom": [[7.931, 7.336, 15.322], [9.276, 6.598, 8.902], [1.488, 10.129, 10.469], [2.996, 5.014, 5.184], [6.313, 1.345, 14.417], [6.737, 7.694, 11.638], [3.47, 3.591, 16.288], [7.096, 10.085, 10.745], [1.563, 6.036, 6.916], [8.708, 6.285, 10.38], [0.408, 0.63, 11.154], [9.256, 2.443, 7.469], [2.486, 1.594, 8.909], [5.431, 9.83, 12.776], [8.118, 1.306, 7.358], [7.546, 2.104, 11.41], [6.323, 8.693, 16.558], [5.619, 5.34, 8.456], [4.039, 0.565, 11.224], [3.095, 9.943, 10.507], [1.445, 7.625, 18.12], [3.418, 9.474, 7.439], [3.482, 0.513, 13.452], [8.483, 7.932, 8.383], [1.334, 8.15, 12.716], [4.455, 5.193, 5.887], [5.246, 6.572, 5.525], [1.819, 4.564, 6.252], [2.678, 7.453, 12.168], [4.248, 5.209, 7.545], [0.842, 9.402, 13.642], [1.71, 2.804, 9.71], [9.046, 7.334, 12.816], [7.453, 5.262, 12.415], [0.328, 7.123, 8.848], [4.09, 4.527, 12.406], [6.779, 9.259, 12.087], [2.863, 3.832, 10.15], [0.644, 3.569, 8.756], [4.739, 2.2, 7.602], [10.146, 8.079, 6.474], [4.772, 8.794, 6.863], [7.988, 6.66, 11.782], [6.522, 4.073, 7.936], [7.016, 1.912, 6.324], [3.622, 9.763, 9.041], [6.17, 6.789, 7.983], [9.476, 0.577, 10.384], [5.922, 2.996, 6.845], [5.887, 7.631, 6.61], [7.858, 0.959, 10.33], [8.675, 8.676, 6.958], [0.402, 0.162, 12.705], [8.685, 10.321, 7.006], [0.975, 2.149, 10.985], [0.257, 4.085, 6.149], [2.465, 3.141, 6.773], [9.709, 2.526, 14.014], [2.119, 8.528, 7.292], [7.323, 1.287, 8.773], [10.026, 3.853, 7.602], [3.101, 0.407, 6.706], [5.366, 3.873, 5.585], [3.7, 4.98, 10.876], [0.922, 7.451, 7.354], [5.462, 1.134, 15.706], [3.464, 8.622, 11.391], [9.201, 5.213, 8.003], [4.157, 5.441, 13.76], [5.066, 5.287, 9.997], [3.167, 1.871, 7.454], [7.318, 8.254, 6.12], [9.702, 2.449, 22.286], [8.348, 9.453, 23.746], [3.097, 5.949, 23.756], [8.347, 5.949, 23.748], [9.715, 5.948, 22.279], [7.046, 4.196, 23.385], [9.715, 9.45, 22.277], [9.404, 5.934, 20.185], [4.189, 0.671, 18.363], [7.007, 9.476, 19.305], [1.8, 7.699, 23.386], [7.052, 7.7, 23.377], [1.63, 5.956, 20.032], [8.289, 0.713, 21.796], [5.898, 2.451, 23.814], [0.682, 2.2, 17.716], [8.119, 7.775, 19.724], [3.039, 4.192, 21.805], [1.079, 4.235, 18.266], [1.793, 0.701, 23.393], [8.97, 4.898, 17.944], [4.203, 9.372, 20.121], [6.428, 4.11, 18.309], [6.864, 6.218, 19.632], [5.375, 9.51, 18.111], [0.645, 2.449, 23.816], [5.568, 4.197, 22.001], [5.359, 2.374, 18.41], [2.607, 4.146, 19.707], [4.463, 5.95, 22.284], [0.319, 4.197, 22.003], [5.907, 5.954, 23.806], [9.635, 0.576, 18.18], [9.348, 2.578, 20.059], [3.052, 7.701, 21.802], [5.567, 0.703, 22.001], [4.451, 2.451, 22.293], [1.604, 0.325, 17.951], [2.752, 0.561, 19.712], [4.134, 5.837, 20.077], [5.908, 9.448, 23.807], [7.937, 9.407, 13.24], [5.578, 7.701, 21.99], [9.395, 7.744, 18.201], [7.046, 0.702, 23.385], [6.906, 2.08, 19.595], [4.462, 9.451, 22.285], [0.297, 9.356, 18.508], [3.089, 2.452, 23.774], [2.878, 7.659, 19.68], [8.29, 4.19, 21.797], [8.063, 4.198, 19.578], [0.656, 5.953, 23.81], [1.628, 9.347, 20.027], [3.096, 9.452, 23.758], [1.69, 2.3, 19.686], [0.319, 0.704, 22.002], [3.038, 0.713, 21.807], [5.339, 5.837, 18.368], [4.361, 7.68, 18.196], [1.794, 4.196, 23.392], [8.339, 2.451, 23.765], [6.429, 6.326, 16.752], [0.33, 7.7, 21.993], [7.206, 4.129, 14.471], [8.302, 7.702, 21.792], [8.373, 0.753, 19.672], [0.179, 6.006, 18.566], [9.468, 9.438, 20.187], [0.655, 9.447, 23.809], [4.204, 2.641, 20.084], [2.189, 2.674, 16.42], [4.382, 0.15, 12.487], [8.914, 8.483, 13.583], [9.905, 3.248, 15.15], [10.057, 4.615, 15.172], [3.367, 6.828, 13.514], [1.993, 9.793, 14.78], [4.168, 0.072, 15.656], [6.247, 0.822, 17.126], [3.586, 4.664, 15.089], [8.341, 5.369, 15.918], [4.806, 2.608, 16.252], [6.782, 5.084, 13.595], [6.88, 7.534, 16.154], [7.823, 2.302, 13.414], [2.677, 6.239, 11.079], [9.86, 2.577, 16.367], [3.206, 10.437, 14.66], [5.703, 5.856, 13.941], [9.984, 8.904, 14.365], [3.824, 4.28, 17.821]]}, "structure_after_r2SCAN": {"cell_angstrom": [10.5, 10.5, 29.0], "elements": "O Si O O O O Si O O O Si O O O Si O O Si O Si O Si O O O Si O Si Si O Si Si O O O O Si O O O O O Si O O O O O Si Si Si Si O O O O O O O O Si O O Si Si Si O O Si O Si O Hf O O O Hf Hf Hf O O O Hf Hf O O O Hf Hf O O Hf O O O O Hf O O Hf Hf Hf O O O O O O Hf O Hf O O O O O Hf O Hf Hf O Hf O Hf O O O O O O Hf O Hf O O O O O Hf Hf O O O O B B B O O O O O O In O B B In O O B O O O", "tags": "10101111011001011011101010001011110111000010000100101010010000010110110022222221112212211212111112211222112221112121212121212121221122121211121111111111111111111111", "positions_angstrom": [[7.99, 7.533, 14.965], [9.276, 6.598, 8.902], [1.48, 10.161, 10.48], [2.996, 5.014, 5.184], [6.422, 1.445, 14.176], [6.728, 7.765, 11.624], [3.354, 3.524, 15.974], [7.115, 10.184, 10.831], [1.563, 6.036, 6.916], [8.69, 6.3, 10.375], [0.393, 0.655, 11.152], [9.256, 2.443, 7.469], [2.486, 1.594, 8.909], [5.39, 9.872, 12.764], [8.118, 1.306, 7.358], [7.616, 2.237, 11.311], [6.31, 8.899, 16.093], [5.619, 5.34, 8.456], [4.051, 0.619, 11.164], [3.086, 9.994, 10.488], [1.359, 7.622, 17.655], [3.418, 9.474, 7.439], [3.469, 0.634, 13.383], [8.483, 7.932, 8.383], [1.22, 8.151, 12.6], [4.455, 5.193, 5.887], [5.246, 6.572, 5.525], [1.819, 4.564, 6.252], [2.596, 7.5, 12.078], [4.248, 5.209, 7.545], [0.759, 9.364, 13.587], [1.708, 2.807, 9.702], [9.005, 7.308, 12.834], [7.308, 5.32, 12.341], [0.328, 7.123, 8.848], [4.058, 4.585, 12.317], [6.79, 9.315, 12.14], [2.852, 3.86, 10.096], [0.644, 3.569, 8.756], [4.739, 2.2, 7.602], [10.146, 8.079, 6.474], [4.772, 8.794, 6.863], [7.964, 6.71, 11.76], [6.522, 4.073, 7.936], [7.016, 1.912, 6.324], [3.622, 9.763, 9.041], [6.17, 6.789, 7.983], [9.485, 0.607, 10.354], [5.922, 2.996, 6.845], [5.887, 7.631, 6.61], [7.877, 1.01, 10.314], [8.675, 8.676, 6.958], [0.317, 0.176, 12.711], [8.685, 10.321, 7.006], [0.991, 2.162, 10.997], [0.257, 4.085, 6.149], [2.465, 3.141, 6.773], [9.811, 3.184, 13.623], [2.119, 8.528, 7.292], [7.323, 1.287, 8.773], [10.026, 3.853, 7.602], [3.101, 0.407, 6.706], [5.366, 3.873, 5.585], [3.666, 5.032, 10.792], [0.922, 7.451, 7.354], [5.505, 1.155, 15.403], [3.425, 8.693, 11.407], [9.201, 5.213, 8.003], [4.06, 5.507, 13.641], [5.061, 5.324, 9.984], [3.167, 1.871, 7.454], [7.318, 8.254, 6.12], [9.598, 2.449, 21.832], [8.244, 9.452, 23.292], [2.993, 5.948, 23.302], [8.243, 5.948, 23.294], [9.611, 5.947, 21.825], [6.942, 4.196, 22.931], [9.611, 9.45, 21.823], [9.34, 5.964, 19.741], [4.102, 0.721, 17.991], [6.881, 9.445, 18.855], [1.696, 7.698, 22.932], [6.948, 7.699, 22.923], [1.551, 5.962, 19.565], [8.185, 0.712, 21.342], [5.794, 2.45, 23.36], [0.521, 2.183, 17.359], [8.027, 7.741, 19.265], [2.935, 4.191, 21.351], [0.985, 4.19, 17.885], [1.689, 0.7, 22.939], [8.878, 4.851, 17.59], [4.08, 9.358, 19.661], [6.344, 4.148, 17.838], [6.758, 6.176, 19.309], [5.231, 9.552, 17.658], [0.541, 2.449, 23.362], [5.464, 4.196, 21.547], [5.267, 2.43, 18.046], [2.513, 4.126, 19.285], [4.359, 5.949, 21.83], [0.215, 4.196, 21.549], [5.803, 5.954, 23.352], [9.496, 0.571, 17.715], [9.281, 2.542, 19.586], [2.948, 7.701, 21.348], [5.463, 0.703, 21.547], [4.347, 2.45, 21.839], [1.482, 0.31, 17.531], [2.618, 0.531, 19.274], [4.061, 5.861, 19.622], [5.804, 9.447, 23.353], [7.902, 9.395, 13.32], [5.474, 7.7, 21.536], [9.285, 7.706, 17.727], [6.942, 0.701, 22.931], [6.827, 2.18, 19.249], [4.358, 9.45, 21.831], [0.185, 9.33, 18.021], [2.985, 2.452, 23.32], [2.774, 7.65, 19.206], [8.186, 4.19, 21.343], [7.946, 4.167, 19.177], [0.552, 5.952, 23.356], [1.497, 9.312, 19.571], [2.992, 9.452, 23.304], [1.601, 2.276, 19.29], [0.215, 0.703, 21.548], [2.934, 0.712, 21.353], [5.304, 5.876, 17.966], [4.287, 7.687, 17.718], [1.69, 4.196, 22.938], [8.235, 2.45, 23.311], [6.652, 6.604, 16.577], [0.226, 7.699, 21.539], [7.212, 4.236, 14.423], [8.198, 7.701, 21.338], [8.213, 0.731, 19.192], [0.114, 5.971, 18.087], [9.349, 9.43, 19.71], [0.551, 9.446, 23.355], [4.113, 2.664, 19.7], [2.097, 2.587, 16.112], [4.381, 0.219, 12.428], [8.759, 8.347, 13.808], [10.032, 3.607, 14.889], [10.276, 4.945, 15.216], [3.292, 6.896, 13.427], [2.029, 9.741, 14.637], [4.26, -0.009, 15.467], [6.253, 0.92, 16.864], [3.404, 4.702, 14.898], [8.374, 5.521, 15.641], [4.714, 2.584, 15.871], [6.685, 5.141, 13.53], [6.947, 7.769, 15.836], [7.969, 2.479, 13.275], [2.648, 6.298, 10.981], [9.822, 2.7, 15.93], [3.212, 10.424, 14.52], [5.601, 5.867, 13.955], [9.983, 8.86, 14.436], [3.748, 4.217, 17.483]]}, "run_times": ["melt and quench of 2 cells with the learned potential PET-MAD, 64 runs (164 atoms): 2,029 to 5,369 s each on 4 vCPUs (AMD EPYC, Intel Xeon).", "r²SCAN relaxation, 127 runs (164 atoms): 110 to 740 s each on 16 vCPUs (AMD EPYC, Intel Xeon).", "HSE06 single point, 4 runs (164 atoms): 589 to 679 s each on 16 vCPUs (AMD EPYC)."]}